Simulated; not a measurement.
{"formula": "Ba3P3O10Cl", "space_group": "Pca2_1", "property": "relaxed structure and ground state", "method": {"name": "PBE0", "program": "dft", "in_general": "The crystal is relaxed with density functional theory in a plane-wave PAW code, using PBE0, a hybrid functional with a quarter of exact exchange, with spin. DFT starts from a learned potential's guess (PET-MAD or PET-OMat) where that lies near the starting structure, and from the starting structure too where the guess goes far. A few collinear magnetic orders are tried wherever a moment survives, and the relaxation keeps the starting symmetry unless such an order lowers it. All this is at 0 K, for perfectly ordered crystals, without zero-point energy, spin–orbit coupling, a Hubbard U or long-range dispersion forces. Here r²SCAN relaxes each crystal first and searches its magnetic orders. PBE0 then relaxes it again on a coarser k-mesh, and its energy is corrected to the usual mesh by the change that r²SCAN shows between the two. In HSE06, where we tested it, that leaves an error of about 2 meV per atom in an insulator, and up to 20 in a metal. Where both functionals give a crystal no moments and a gap of over 0.15 eV, and r²SCAN shows that the coarser mesh displaces its structure, that is corrected in the same way."}, "values": {"volume_Å3_per_atom": 16.88, "density_g_per_cm3": 4.05, "formation_energy_eV_per_atom": -2.85, "band_gap_eV": 7.78, "least_direct_gap_eV": 7.78, "magnetic_order": "none"}, "structure": {"cell": {"a": 14.332, "b": 5.622, "c": 14.241}, "sites": [["Ba", "4a", 0.0585, 0.0088, 0], ["Ba", "4a", 0.1846, 0.4986, 0.4271], ["Ba", "4a", 0.2028, 1.0006, 0.7133], ["P", "4a", 0.0334, 0.5008, 0.654], ["P", "4a", 0.0823, 0.5117, 0.8604], ["P", "4a", 0.1766, 0.4896, 0.1325], ["O", "4a", 0.0074, 0.5167, 0.9349], ["O", "4a", 0.0247, 0.5346, 0.7636], ["O", "4a", 0.0492, 0.2446, 0.6308], ["O", "4a", 0.0671, 0.4093, 0.1247], ["O", "4a", 0.0994, 0.6783, 0.6124], ["O", "4a", 0.1364, 0.2799, 0.8584], ["O", "4a", 0.146, 0.7277, 0.865], ["O", "4a", 0.1839, 0.7359, 0.0902], ["O", "4a", 0.2064, 0.4777, 0.2337], ["O", "4a", 0.2204, 0.2947, 0.0728], ["Cl", "4a", 0.1239, 0.9956, 0.3661]], "relaxed_in": "PBE0", "starting_structure": "a measured one from the Crystallography Open Database", "before_relaxation": {"space_group": "Pca2_1", "cell": {"a": 14.277, "b": 5.597, "c": 14.159}, "sites": [["Ba", "4a", 0.0577, 0.0127, 0], ["Ba", "4a", 0.1829, 0.4991, 0.4269], ["Ba", "4a", 0.2027, 0.9973, 0.7132], ["P", "4a", 0.0349, 0.5034, 0.6515], ["P", "4a", 0.0852, 0.5137, 0.8594], ["P", "4a", 0.1774, 0.4913, 0.1316], ["O", "4a", 0.0082, 0.5182, 0.9326], ["O", "4a", 0.0298, 0.5447, 0.7604], ["O", "4a", 0.0508, 0.2467, 0.6299], ["O", "4a", 0.0676, 0.4099, 0.1254], ["O", "4a", 0.098, 0.6797, 0.605], ["O", "4a", 0.1385, 0.2804, 0.8571], ["O", "4a", 0.1481, 0.7301, 0.8671], ["O", "4a", 0.1841, 0.7352, 0.0879], ["O", "4a", 0.208, 0.4827, 0.2329], ["O", "4a", 0.2205, 0.2921, 0.0728], ["Cl", "4a", 0.1205, 0.9963, 0.3612]]}}, "measured": ["Measured at an unlisted temperature: a = 14.277 Å, b = 5.597 Å and c = 14.159 Å (Yu et al., Journal of the American Chemical Society, 2013; COD 4120694). The relaxed volume is 1.4% larger. In the measured cell, the relaxed fractional coordinates put every atom within 0.10 Å of its measured place."], "notes_on_the_results": {"notes": ["Relaxed Ba₃P₃O₁₀Cl: space group Pca2_1, 68 atoms in the primitive cell, 16.88 Å³ per atom, 4.05 g/cm³", "Neighbours: Ba1 has 9 O at 2.69 to 3.28 Å and 1 Cl at 3.24 Å [1 more O at 3.81 Å]. Ba2 has 7 O at 2.73 to 3.27 Å and 2 Cl at 3.05 and 3.08 Å [2 more O at 3.77 to 3.80 Å]. Ba3 has 8 O at 2.75 to 3.23 Å and 1 Cl at 3.30 Å [1 more O at 3.73 Å]. P1, P2 and P3 have 4 O at 1.50 to 1.64 Å. O1, O6, O7, O9 and O10 have 1 P at 1.50 to 1.52 Å and 3 Ba at 2.73 to 3.23 Å. O2 has 2 P at 1.58 and 1.61 Å (143° apart). O3 has 1 P at 1.50 Å and 2 Ba at 2.81 and 2.85 Å. O4 has 2 P at 1.58 and 1.64 Å (140° apart) and 1 Ba at 2.87 Å. O5 has 1 P at 1.50 Å and 3 Ba (1 at 2.75, 1 at 3.08 and 1 at 3.28 Å). O8 has 1 P at 1.51 Å and 3 Ba (1 at 2.69, 1 at 2.81 and 1 at 3.27 Å). Cl has 4 Ba at 3.05 to 3.30 Å. The shortest Ba–P distance is 3.44 Å.", "Formation energy: −2.850 eV per atom, from bcc Ba (space group Im-3m), black P (space group Cmce; measured enthalpies usually start from red P or else from white P, which lies higher), O₂ molecules and Cl₂ molecules.", "Magnetism: no moments.", "r²SCAN had relaxed the crystal to 16.71 Å³ per atom.", "Band gap (PBE0): 7.78 eV, direct, at Γ. On this structure r²SCAN's gap is 6.01 eV, and direct."]}, "run_times": {"this_calculation": ["The learned potential PET-MAD, first guess at the structure, which DFT may not use (68 atoms): 23 s on 4 vCPUs (Intel Xeon).", "r²SCAN single point, 3 runs (68 atoms): from 42 s (8 k-points, spin-polarised) to 1.8 min (32 k-points) on 16 vCPUs, summing to 4.0 min.", "r²SCAN single point (68 atoms, 4 k-points): 78 s on 4 vCPUs (Intel Xeon).", "r²SCAN relaxation (68 atoms, 8 k-points, 6 steps): 92 s on 16 vCPUs (Intel Xeon).", "PBE0 relaxation (68 atoms, 4 k-points, 8 steps): 3.6 min on 32 vCPUs (Intel Xeon).", "r²SCAN single point with band energies, 2 runs (68 atoms, 8 k-points): 67 s (bands at 4 k-points) and 93 s (bands at 24 k-points) on 16 vCPUs (Intel Xeon).", "PBE0 single point (68 atoms, 4 k-points): 44 s on 32 vCPUs (AMD EPYC).", "Together these used 4.6 vCPU-hours."]}}